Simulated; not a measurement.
{"formula": "SrHfS3", "space_group": "C2/m", "property": "band gap under pressure", "method": {"name": "r²SCAN, from cells of slightly less and more volume with the shape and atoms relaxed, at 0 K", "program": "dft", "known_error": "In our tests of r²SCAN on nine mostly stiff crystals without moments, the gap's dE/d ln V was on average 1.0 eV from the measured one and its dE/dP 7 meV per GPa, though a soft crystal's error per GPa can be many times that."}, "notes": ["The slopes leave out spin–orbit coupling, which can change them.", "The remaining notes are on the crystal's structure and ground state.", "The gap in r²SCAN is typically 20 to 30% too narrow, by our tests."], "caution": "Some of these results are doubtful; see the notes after them.", "structure": {"cell": {"a": 15.053, "b": 3.783, "c": 8.58, "beta": 93.17}, "sites": [["Sr", "4i", 0.1065, 0, 0.4077], ["Hf", "4i", 0.3167, 0, 0.1611], ["S", "4i", 0.1498, 0, 0.0258], ["S", "4i", 0.2487, 0, 0.6739], ["S", "4i", 0.4537, 0, 0.3218]], "relaxed_in": "r²SCAN", "starting_structure": "a calculated one from the Alexandria database"}, "values": {"gap_slope_with_pressure_meV_per_GPa": -23.2, "gap_slope_with_log_volume_eV": 0.94, "least_direct_gap_slope_with_log_volume_eV": 1.13, "hydrostatic_bulk_modulus_GPa": 40.5}, "ground_state": {"method": "r²SCAN", "program": "dft", "energy_above_hull_meV_per_atom": 60, "band_gap_eV": 1.42, "band_gap_with_spin_orbit_eV": 1.42, "magnetic_order": "none"}, "notes_on_the_results": {"notes": ["With 2% less and more volume (steps of 0.02 in ln V), and the shape and atoms relaxed, the pressure changes by +0.93 and −0.69 GPa, which is a bulk modulus of 40.5 GPa. Each 1% of volume changes a by 0.25%, b by 0.16% and c by 0.62%, and the angles too.", "The r²SCAN gap changes by −18 meV when squeezed and by +19 meV when stretched, so dE/d ln V is 0.94 eV and dE/dP is −23.2 meV per GPa.", "The least direct gap changes by −25 meV when squeezed and by +21 meV when stretched, so its dE/d ln V is 1.13 eV and its dE/dP is −28.0 meV per GPa.", "A slope of under 1 eV in the volume is within the method's error, so even its sign is unsure.", "The remaining notes are on the crystal's structure and ground state.", "The crystal lies 60 meV per atom above another structure of this formula, one from OQMD in space group Pnma."]}, "run_times": {"this_property": ["r²SCAN relaxation in a fixed cell, 9 runs (10 atoms, 200 k-points): from 14 s (4 steps) to 38 s (6 steps) on 16 vCPUs (Intel Xeon), summing to 3.5 min.", "r²SCAN single point with band energies, 3 runs (10 atoms, 40 k-points, bands at 30 k-points): 17 s each on 4 vCPUs (Intel Xeon), summing to 51 s.", "Together these used 60 vCPU-minutes."]}}